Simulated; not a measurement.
{"formula": "Li2Sm2Ge3", "space_group": "Cmcm", "property": "surface energy and work function", "of": {"face": "(0 0 1)", "termination": "LiGe, with Sm2Ge at 1.28 Å beneath it as cut"}, "method": {"name": "r²SCAN on a slab", "program": "our DFT code", "known_error": "In our r²SCAN tests, work functions were 0.2 eV too low on average and up to 0.7 (37 faces of 16 crystals), and five elements' mean surface energies within 21% of measurement; compounds' are untested."}, "notes": ["The surface stress is rough: in our test on one face of a metal, it went from 0.8 to 1.9 N/m with the mesh and the thickness.", "The cut breaks 9.9 Li–Ge (2.55 to 2.69 Å), 9.9 Li–Sm (3.12 Å), 9.9 Sm–Ge (3.09 Å) and 2.5 Ge–Ge (2.47 Å) bonds per nm², for the two new faces together.", "The slab is bare and stoichiometric. A learned potential (PET-OMat) chose its cut and starting positions, from which r²SCAN relaxed it. A reconstruction may have been missed, and no other thickness was tried.", "The remaining notes are on the crystal's structure and ground state.", "Sm is calculated as trivalent, with its 4f electrons held in the core, so their moment and levels are left out. Its PAW file is pslibrary's, regenerated with an added f projector that was set by agreement with VASP."], "values": {"surface_energy_J_per_m2": 0.94, "work_function_eV": 3.62, "tensile_surface_stress_averaged_over_directions_N_per_m": 2.1, "outer_atoms_move_out_from_slab_middle_A": {"Ge": -0.01, "Li": 0.26}}, "structure": {"cell": {"a": 4.384, "b": 18.517, "c": 6.863}, "sites": [["Li", "8f", 0, 0.1914, 0.0613], ["Sm", "4c", 0, 0.3426, 0.25], ["Sm", "4c", 0, 0.5528, 0.25], ["Ge", "4c", 0, 0.7204, 0.25], ["Ge", "8f", 0, 0.062, 0.567]], "relaxed_in": "r²SCAN", "starting_structure": "a measured one from the Crystallography Open Database", "slab": {"atoms": 28, "thickness_A": 13.7, "surface_cell": {"a": 4.38, "b": 9.51, "gamma": 103.3}}}, "ground_state": {"method": "r²SCAN", "program": "our DFT code", "energy_above_hull_meV_per_atom": 0, "magnetic_order_without_4f_moments": "none"}, "run_times": {"this_property": ["The learned potential PET-OMat, first guess at the structure, which DFT may not use (14 atoms): 8 s on 4 vCPUs (Intel Xeon).", "The learned potential PET-OMat, screening and relaxations of candidate slabs, 3 runs (at most 112 atoms): from 45 s (1 face) to 5.8 min (14 faces) on 16 vCPUs (AMD EPYC), summing to 7.6 min.", "Our DFT code, r²SCAN relaxation in a fixed cell, 4 runs (cell with vacuum): from 58 s (28 atoms, 36 k-points, 6 steps) to 2.0 min (56 atoms, 30 k-points, 5 steps) on 16 vCPUs (AMD EPYC), summing to 5.2 min.", "Our DFT code, r²SCAN single point, 8 runs: from 22 s (14 atoms, 720 k-points) to 86 s (56 atoms, 56 k-points, cell with vacuum) on 16 vCPUs (AMD EPYC), summing to 6.5 min.", "Together these used 5.1 vCPU-hours.", "These runs were for 4 cuts of its faces together."]}}